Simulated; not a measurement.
{"formula": "LaRu2GeC", "space_group": "Cmcm", "property": "Bader charges", "method": {"name": "r²SCAN, with Bader's analysis of the density", "program": "our DFT code", "known_error": "In our tests on over 100 crystals, our DFT code's and VASP's mean charges of an element differed by 0.01 e in the median, and by about 0.3 e at most, in perchlorates, where our DFT code's match a calculation with all the electrons."}, "notes": ["A Bader charge is not an oxidation state: in a salt it's usually smaller, and in an alloy it also counts how the atoms share the space.", "Our own script averages the atoms' charges, and gives any maximum of the density on a bond between two like atoms of a non-metal or metalloid to those atoms.", "Electrons between the atoms, as in an electride, count as an atom's unless the density has a maximum there."], "values": {"mean_charges_e": {"La": 1.65, "Ru": -0.2, "Ge": -0.22, "C": -1.03}, "mean_basin_volumes_Å3": {"La": 19.6, "Ru": 17.7, "Ge": 16.2, "C": 12.0}}, "structure": {"cell": {"a": 4.073, "b": 11.162, "c": 7.315}, "sites": [["La", "4c", 0, 0.4482, 0.25], ["Ru", "8f", 0, 0.1623, 0.0589], ["Ge", "4c", 0, 0.7287, 0.25], ["C", "4a", 0, 0, 0]], "relaxed_in": "r²SCAN", "starting_structure": "a calculated one from the Alexandria database"}, "ground_state": {"method": "r²SCAN", "program": "our DFT code", "energy_above_hull_meV_per_atom": 0, "magnetic_order": "none"}, "run_times": {"this_property": ["Our DFT code, r²SCAN single point with Bader charges (10 atoms, 540 k-points): 36 s on 4 vCPUs (AMD EPYC)."]}}